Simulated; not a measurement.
{"property": "core-level binding energies and their shifts (XPS)", "surface": "bare Rh(111)", "species": "SiCl2 (silicon dichloride), after a reaction on the surface. It is split into ClSi (bonded to the surface's Rh) and Cl (bonded to the surface's Rh). Within the adsorbate 1 Si–Cl bond opened.", "structure_from": "r²SCAN+rVV10 in our DFT code relaxed it, after a search with a learned potential. That search was for the whole adsorbate and met this product on the way, so other products may lie lower, and the barrier to it wasn't calculated. In that functional it lies at -4.59 eV from the clean slab and the free adsorbate.", "series": ["Core levels of the products of the adsorption of SiCl2 on the close-packed faces of bare metals, changing the metal"], "slab": "The slab was cut from the bulk crystal, with 4 atomic layers. The lowest 2 are held at the bulk's places. Here its cell has 64 Rh, Si and 2 Cl in all, on 0.99 nm², which makes 1.01 of the added species per nm².", "definition": "A binding energy is the energy that takes one electron out of that atom's core shell, with the other electrons relaxed and the nuclei held, as in the main line of an X-ray photoelectron spectrum (XPS). It counts from the Fermi level. For a shift from a gas, the clean face's work function is added. A shift is this line less the other, so that a positive one is a higher binding energy. Its initial-state part is the change in the depth of the shell's Kohn–Sham level without a hole, and its final-state part is the rest, which is negative where the hole is better screened. Satellites, multiplets and vibrations are left out.", "method": "Plane-wave PAW DFT in VASP 6.6.1, in r²SCAN, RPBE and PBEsol, all on that one structure, with a cutoff of 450 eV, real-space projectors, Gaussian smearing of 0.15 eV, a Γ-centred 3×3 mesh, and the Coulomb kernel cut off across the vacuum. The PAW files are Rh, Si_GW and Cl_GW. Each energy is the difference of two self-consistent total energies, with and without the hole (ΔSCF). The hole is spherical and has no spin, and the rest of the core is frozen. The runs have no spin. The electron goes to the Fermi level. Our own classical correction, for a charge and its mirror image with the calculated dipole, takes out the repulsion of the hole's periodic images. Charges are Bader's, from critic2, and count the hole's own. They're only a rough guide to a shift, since a hole makes its atom's basin swell, and the border between two atoms of one element moves easily. So a species' gain of Bader electrons overstates what the hole draws from the slab, most of all where its atom is bonded to the surface. A bond here is a distance within about 0.4 Å of the sum of two covalent radii.", "scale": "The calculation gives only differences, so each functional is made to match one measured line of each element, which no shift depends on: Si 2p3/2 at 107.1 eV in SiH4 gas (our estimate from the 107.3 eV that Ozaki et al., 2016 give for Si 2p, which we take for the doublet's centre); Cl 2p3/2 at 207.39 eV in HCl gas (as given by Beach, 1985); Rh 3d5/2 at 307.2 eV from the Fermi level in rhodium (as given by the X-Ray Data Booklet).", "known_errors": "Our lab check was on faces of metals, clean and with atoms or small molecules. r²SCAN missed 19 measured shifts of the substrate's own top atoms by 0.07 eV on average, or 20% of their mean size (RPBE by 0.06 eV and PBEsol by 0.06 eV), and by 0.1 at most, and had the right sign in 15 of the 15 of 0.2 eV or more. It missed 34 binding energies by 0.20 eV on average, or 0.05% (RPBE by 0.26 eV and PBEsol by 0.27 eV), and by 0.7 at most. In a change of those from one species or surface to another it missed by 0.29 eV, or 23% of the changes' mean size. That met our own marks. It had no case like this one, with such a species on this sort of substrate, so these values' errors may be larger. On the molecules by which we chose the PAW files, r²SCAN's shifts differed on average from those of all-electron PySCF, whose whole core relaxes, by 0.18 eV for Si (7%; 6 molecules; 0.11 eV in the final-state part alone) and 0.09 eV for Cl (3%; 7 molecules; 0.03 eV in the final-state part alone). No all-electron calculation has tested the frozen core of Rh. In tests on Al, Cu or Ru, a line moved by 0.02 eV on average and 0.07 at most with the holes twice as far apart, at the same coverage (6 holes, in PBEsol); by 0.01 eV on average and 0.02 at most with a finer k-mesh (6 holes, in PBEsol); by 0.04 eV on average and 0.14 at most with a cutoff of 600 eV and exact projectors (6 holes, in r²SCAN). At the top of a tall species the holes' distance moved one by 0.11 eV. No thicker slab of a metal was tested. No shift of a surface species from a free molecule was checked against measurements, and such a one also has the error of the face's vacuum level. The lines are for this coverage, and include the field of the species in the other cells. In three PBEsol tests outside metals, a quarter of the coverage moved a line by 0.14 to 0.37 eV, or 14 to 27% of the species' change to the vacuum level. A line also depends on its structure: bonds 0.02 Å shorter moved one molecule's Hf 4f by 0.22 eV.", "substrate": {"about": "Its own lines are of a hole in a supercell of 64 atoms of the bulk crystal, at the slab's calculated lattice. The scales' crystals have lattices of their own, so even a pure metal's line can differ a little from the one that sets its scale.", "binding_energy_eV": {"Rh 3d5/2": {"r²SCAN": 307.22, "RPBE": 307.22, "PBEsol": 307.22}}, "clean_face's_work_function_eV": {"r²SCAN": 5.14, "RPBE": 4.97, "PBEsol": 5.29}, "work_function_with_the_species_in_r²SCAN_eV": 5.21}, "lines": [{"line": "Si 2p3/2", "atom": "Si1", "which_is": "Si in ClSi, bonded to Cl, and to 3 Rh of the surface", "atoms_like_it_with_itself": 1, "bond_lengths_ang": {"Cl": [2.03], "surface Rh": [2.27, 2.28, 2.28]}, "height_over_the_clean_face's_outermost_heavy_atom_ang": 1.7, "binding_energy_eV": {"r²SCAN": 99.59, "RPBE": 99.63, "PBEsol": 99.74}, "shifts": [{"from": "free SiCl2's Si bonded to 2 Cl", "eV": {"r²SCAN": -4.5, "RPBE": -4.47, "PBEsol": -4.2}, "initial-state_part_in_r²SCAN_eV": -0.63, "final-state_part_in_r²SCAN_eV": -3.87}], "in_r²SCAN": {"bader_charge_without_and_with_the_hole_e": [1.65, 0.64], "species'_gain_of_bader_electrons_with_the_hole": 1.79, "correction_for_the_hole's_images_already_included_eV": 0.0}}, {"line": "Cl 2p3/2", "atom": "Cl2", "which_is": "Cl, bonded to 3 Rh of the surface", "atoms_like_it_with_itself": 1, "bond_lengths_ang": {"surface Rh": [2.4, 2.42, 2.45]}, "height_over_the_clean_face's_outermost_heavy_atom_ang": 1.9, "binding_energy_eV": {"r²SCAN": 198.6, "RPBE": 198.69, "PBEsol": 198.74}, "shifts": [{"from": "free SiCl2's Cl bonded to Si", "eV": {"r²SCAN": -2.4, "RPBE": -2.4, "PBEsol": -2.12}, "initial-state_part_in_r²SCAN_eV": 0.96, "final-state_part_in_r²SCAN_eV": -3.36}], "in_r²SCAN": {"bader_charge_without_and_with_the_hole_e": [-0.4, -0.01], "species'_gain_of_bader_electrons_with_the_hole": 0.65, "correction_for_the_hole's_images_already_included_eV": -0.01}}, {"line": "Cl 2p3/2", "atom": "Cl3", "which_is": "Cl in ClSi, bonded to Si", "atoms_like_it_with_itself": 1, "bond_lengths_ang": {"Si": [2.03]}, "height_over_the_clean_face's_outermost_heavy_atom_ang": 3.7, "binding_energy_eV": {"r²SCAN": 198.99, "RPBE": 199.03, "PBEsol": 198.99}, "shifts": [{"from": "free SiCl2's Cl bonded to Si", "eV": {"r²SCAN": -2.01, "RPBE": -2.06, "PBEsol": -1.87}, "initial-state_part_in_r²SCAN_eV": 0.32, "final-state_part_in_r²SCAN_eV": -2.33}], "in_r²SCAN": {"bader_charge_without_and_with_the_hole_e": [-0.73, -0.08], "species'_gain_of_bader_electrons_with_the_hole": 0.91, "correction_for_the_hole's_images_already_included_eV": -0.09}}, {"line": "Rh 3d5/2", "atom": "Rh4", "which_is": "surface Rh bonded to 9 Rh, and to Cl of the species", "atoms_like_it_with_itself": 3, "bond_lengths_ang": {"Rh": "2.63 to 2.76", "species Cl": [2.42]}, "height_over_the_clean_face's_outermost_heavy_atom_ang": 0.0, "binding_energy_eV": {"r²SCAN": 306.9, "RPBE": 306.9, "PBEsol": 306.91}, "shifts": [{"from": "the substrate's own line", "eV": {"r²SCAN": -0.32, "RPBE": -0.32, "PBEsol": -0.31}, "initial-state_part_in_r²SCAN_eV": -0.39, "final-state_part_in_r²SCAN_eV": 0.07}], "in_r²SCAN": {"bader_charge_without_and_with_the_hole_e": [0.07, -0.06], "range_of_the_like_atoms'_initial-state_shifts_from_this_one_eV": [-0.04, 0.03], "correction_for_the_hole's_images_already_included_eV": 0.0}}, {"line": "Rh 3d5/2", "atom": "Rh5", "which_is": "surface Rh bonded to 9 Rh, and to Si of the species", "atoms_like_it_with_itself": 3, "bond_lengths_ang": {"Rh": "2.59 to 2.82", "species Si": [2.27]}, "height_over_the_clean_face's_outermost_heavy_atom_ang": 0.1, "binding_energy_eV": {"r²SCAN": 306.95, "RPBE": 306.92, "PBEsol": 306.9}, "shifts": [{"from": "the substrate's own line", "eV": {"r²SCAN": -0.27, "RPBE": -0.3, "PBEsol": -0.32}, "initial-state_part_in_r²SCAN_eV": -0.47, "final-state_part_in_r²SCAN_eV": 0.2}], "in_r²SCAN": {"bader_charge_without_and_with_the_hole_e": [-0.35, -0.4], "range_of_the_like_atoms'_initial-state_shifts_from_this_one_eV": [-0.09, 0.01], "correction_for_the_hole's_images_already_included_eV": 0.0}}], "agreement_of_the_functionals": {"shifts_whose_sign_they_agree_on": 5, "shifts_whose_sign_they_disagree_on": 0, "their_mean_span": "0.17 eV, or 9% of the shifts' mean size"}, "clean_face's_top_atoms'_binding_energies_in_r²SCAN_eV": ["Rh bonded to 9 Rh, 0.0 Å deep: 306.79", "Rh bonded to 12 Rh, 2.2 Å deep: 307.41"], "structure": {"about": "In Å, with z along the outward normal. The atoms with lines are numbered, and the rest of the species and the slab's nearest atoms follow.", "cell_ang": [[10.714, 0.0, 0.0], [-5.357, 9.279, 0.0], [0.0, 0.0, 21.0]], "atoms": ["Si1 0.00 0.00 0.00", "Cl2 -1.39 -3.91 0.21", "Cl3 -0.01 -0.04 2.03", "Rh4 -2.75 -3.08 -1.61", "Rh5 -0.02 1.62 -1.59", "Rh -1.42 -0.78 -1.60", "Rh 1.40 -0.81 -1.60", "Rh -1.35 -5.46 -1.63", "Rh 0.02 -3.10 -1.62", "Rh 1.29 3.86 -1.66", "Rh -1.36 3.87 -1.66", "Rh -4.01 -2.33 -3.79", "Rh -5.39 -3.09 -1.67", "Rh -4.05 -0.77 -1.66", "Rh -1.36 2.30 -3.82", "Rh 1.32 2.31 -3.81", "Rh -2.70 -4.64 -3.81", "Rh -2.72 1.55 -1.66", "Rh 2.67 1.54 -1.66", "Rh -1.35 -2.32 -3.81", "Rh -0.02 -0.01 -3.80"]}, "run_times": ["the ground state of a slab in VASP, in PBEsol and then RPBE and then r²SCAN (67 atoms): 2,300 s on 16 vCPUs (AMD EPYC).", "a core hole of a slab in VASP, in PBEsol and then RPBE and then r²SCAN, 5 runs (67 atoms): 2,355 to 2,831 s each on 16 vCPUs (AMD EPYC, Intel Xeon)."]}